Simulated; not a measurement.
{"formula": "SrCaPtAg", "space_group": "F-43m", "property": "Bader charges", "method": {"name": "r²SCAN, with Bader's analysis of the density", "program": "our DFT code", "known_error": "In our tests on over 100 crystals, our DFT code's and VASP's mean charges of an element differed by 0.01 e in the median, and by about 0.3 e at most, in perchlorates, where our DFT code's match a calculation with all the electrons."}, "notes": ["A Bader charge is not an oxidation state: in a salt it's usually smaller, and in an alloy it also counts how the atoms share the space.", "Our own script averages the atoms' charges, and gives any maximum of the density on a bond between two like atoms of a non-metal or metalloid to those atoms.", "Electrons between the atoms, as in an electride, count as an atom's unless the density has a maximum there.", "The values leave out spin–orbit coupling."], "structure": {"cell": {"a": 7.326}, "sites": [["Sr", "4a", 0, 0, 0], ["Ca", "4b", 0.5, 0.5, 0.5], ["Pt", "4c", 0.25, 0.25, 0.25], ["Ag", "4d", 0.75, 0.75, 0.75]], "relaxed_in": "r²SCAN", "starting_structure": "a calculated one from the Alexandria database"}, "values": {"mean_charges_e": {"Sr": 1.31, "Ca": 1.36, "Pt": -1.76, "Ag": -0.92}, "mean_basin_volumes_Å3": {"Sr": 18.3, "Ca": 14.5, "Pt": 36.0, "Ag": 29.6}}, "ground_state": {"method": "r²SCAN", "program": "our DFT code", "energy_above_hull_meV_per_atom": 97, "magnetic_order": "none"}, "run_times": {"this_property": ["Our DFT code, r²SCAN single point with Bader charges (4 atoms, 13×13×13 k-mesh): 17 s on 4 vCPUs (Intel Xeon)."]}}